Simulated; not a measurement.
{"formula": "Ag5VO4F2", "space_group": "Amm2", "property": "infrared spectrum", "method": {"name": "r²SCAN, from the harmonic vibrations at Γ and the Born charges", "program": "dft", "known_error": "In our tests of r²SCAN on 200 measured infrared and Raman lines of 41 crystals, half of the frequencies were within 1.6% and nine in ten within 7%, soft ones worst, but no intensity was compared with a measurement."}, "notes": ["By symmetry, the optical modes are 6A2, seen in Raman spectra alone; and 10A1 + 8B1 + 9B2, seen in both Raman and infrared spectra.", "Only a few kinds of bond are examined in naming a mode's motion, so it may also stretch others.", "The lines are at their harmonic, transverse frequencies. Stability away from Γ wasn't calculated. Intensities are areas, averaged over directions and for a mole of the formula as it's written. A relative one has the largest as 100, and is null where symmetry forbids the line. Brackets give the direction of the field that is absorbed. Only the main shares of the kinetic energy are given.", "The remaining notes are on the crystal's structure and ground state.", "r²SCAN puts Cu's and Ag's filled d levels too high, so such a compound's gap is typically 0.8 to 1.5 eV too narrow, and can close."], "caution": "Some of these results are doubtful; see the notes after them.", "structure": {"cell": {"a": 6.962, "b": 8.994, "c": 5.486}, "sites": [["Ag", "2a", 0, 0, 0], ["Ag", "8f", 0.2508, 0.1645, 0.3723], ["V", "2b", 0.5, 0, 0.8457], ["O", "4c", 0.3033, 0, 0.0364], ["O", "4e", 0.5, 0.1568, 0.6656], ["F", "4d", 0, 0.1875, 0.6635]], "relaxed_in": "r²SCAN", "starting_structure": "a calculated one from the Alexandria database"}, "values": {"infrared_active_lines": 27, "strongest_line_cm-1": 777, "its_intensity_km_per_mol": 1763, "total_intensity_km_per_mol": 6343, "highest_polar_longitudinal_frequency_cm-1": 840, "lines": [{"frequency_cm-1": 15, "symmetry": "A2", "relative_intensity": null, "raman_active": true, "kinetic_energy": "Ag 84%"}, {"frequency_cm-1": 36, "symmetry": "B1 (∥ a)", "relative_intensity": 0, "raman_active": true, "kinetic_energy": "Ag 79%"}, {"frequency_cm-1": 37, "symmetry": "A2", "relative_intensity": null, "raman_active": true, "kinetic_energy": "Ag 84%"}, {"frequency_cm-1": 38, "symmetry": "B2 (∥ b)", "relative_intensity": 0, "raman_active": true, "kinetic_energy": "Ag 76%, F 16%"}, {"frequency_cm-1": 64, "symmetry": "A2", "relative_intensity": null, "raman_active": true, "kinetic_energy": "Ag 86%"}, {"frequency_cm-1": 65, "symmetry": "A1 (∥ c)", "relative_intensity": 0, "raman_active": true, "kinetic_energy": "Ag 88%"}, {"frequency_cm-1": 71, "symmetry": "B2 (∥ b)", "relative_intensity": 0, "raman_active": true, "kinetic_energy": "Ag 93%"}, {"frequency_cm-1": 73, "symmetry": "B1 (∥ a)", "relative_intensity": 0, "raman_active": true, "kinetic_energy": "Ag 99%"}, {"frequency_cm-1": 74, "symmetry": "A1 (∥ c)", "relative_intensity": 0, "raman_active": true, "kinetic_energy": "Ag 83%"}, {"frequency_cm-1": 86, "symmetry": "B1 (∥ a)", "relative_intensity": 0, "raman_active": true, "kinetic_energy": "Ag 93%"}, {"frequency_cm-1": 95, "symmetry": "B2 (∥ b)", "relative_intensity": 9, "raman_active": true, "kinetic_energy": "Ag 44%, O 26%, V 24%"}, {"frequency_cm-1": 95, "symmetry": "A2", "relative_intensity": null, "raman_active": true, "kinetic_energy": "O 47%, F 28%, Ag 26%"}, {"frequency_cm-1": 98, "symmetry": "B2 (∥ b)", "relative_intensity": 2, "raman_active": true, "kinetic_energy": "Ag 70%, O 17%"}, {"frequency_cm-1": 115, "symmetry": "A1 (∥ c)", "relative_intensity": 0, "raman_active": true, "kinetic_energy": "Ag 93%"}, {"frequency_cm-1": 123, "symmetry": "A1 (∥ c)", "relative_intensity": 0, "raman_active": true, "kinetic_energy": "F 46%, O 21%, Ag 20%"}, {"frequency_cm-1": 154, "symmetry": "B2 (∥ b)", "relative_intensity": 8, "raman_active": true, "kinetic_energy": "F 65%, Ag 30%"}, {"frequency_cm-1": 180, "symmetry": "A1 (∥ c)", "relative_intensity": 9, "raman_active": true, "kinetic_energy": "F 45%, Ag 22%, O 16%"}, {"frequency_cm-1": 193, "symmetry": "A1 (∥ c)", "relative_intensity": 12, "raman_active": true, "kinetic_energy": "F 84%"}, {"frequency_cm-1": 197, "symmetry": "B1 (∥ a)", "relative_intensity": 15, "raman_active": true, "kinetic_energy": "O 53%, V 21%, Ag 17%", "motion": "stretches Ag–O"}, {"frequency_cm-1": 207, "symmetry": "B2 (∥ b)", "relative_intensity": 0, "raman_active": true, "kinetic_energy": "O 93%", "motion": "turns VO₄ groups"}, {"frequency_cm-1": 223, "symmetry": "A2", "relative_intensity": null, "raman_active": true, "kinetic_energy": "F 43%, O 39%, Ag 19%"}, {"frequency_cm-1": 258, "symmetry": "B1 (∥ a)", "relative_intensity": 14, "raman_active": true, "kinetic_energy": "F 74%"}, {"frequency_cm-1": 271, "symmetry": "B2 (∥ b)", "relative_intensity": 0, "raman_active": true, "kinetic_energy": "F 95%"}, {"frequency_cm-1": 298, "symmetry": "A2", "relative_intensity": null, "raman_active": true, "kinetic_energy": "O 95%", "motion": "bends VO₄ groups"}, {"frequency_cm-1": 310, "symmetry": "A1 (∥ c)", "relative_intensity": 0, "raman_active": true, "kinetic_energy": "O 93%", "motion": "bends VO₄ groups"}, {"frequency_cm-1": 320, "symmetry": "B1 (∥ a)", "relative_intensity": 0, "raman_active": true, "kinetic_energy": "O 75%, Ag 19%", "motion": "stretches Ag–O"}, {"frequency_cm-1": 328, "symmetry": "B2 (∥ b)", "relative_intensity": 3, "raman_active": true, "kinetic_energy": "O 79%, V 19%", "motion": "bends VO₄ groups"}, {"frequency_cm-1": 352, "symmetry": "B1 (∥ a)", "relative_intensity": 0, "raman_active": true, "kinetic_energy": "O 64%, V 22%", "motion": "bends VO₄ groups"}, {"frequency_cm-1": 379, "symmetry": "A1 (∥ c)", "relative_intensity": 2, "raman_active": true, "kinetic_energy": "O 83%, V 17%", "motion": "bends VO₄ groups"}, {"frequency_cm-1": 724, "symmetry": "B2 (∥ b)", "relative_intensity": 79, "raman_active": true, "kinetic_energy": "O 64%, V 36%", "motion": "stretches V–O antisymmetrically"}, {"frequency_cm-1": 748, "symmetry": "A1 (∥ c)", "relative_intensity": 96, "raman_active": true, "kinetic_energy": "O 68%, V 32%", "motion": "stretches V–O antisymmetrically"}, {"frequency_cm-1": 777, "symmetry": "B1 (∥ a)", "relative_intensity": 100, "raman_active": true, "kinetic_energy": "O 70%, V 29%", "motion": "stretches V–O antisymmetrically"}, {"frequency_cm-1": 807, "symmetry": "A1 (∥ c)", "relative_intensity": 6, "raman_active": true, "kinetic_energy": "O 99%", "motion": "stretches V–O symmetrically"}]}, "ground_state": {"method": "r²SCAN", "program": "dft", "energy_above_hull_meV_per_atom": 24, "magnetic_order": "none"}, "notes_on_the_results": {"notes": ["The second strongest line, at 748 cm⁻¹, is 96% as strong as the strongest, so a small error could make them change places.", "The Born charges, as means over directions and each element's atoms, are 1.31 for Ag, 4.38 for V, −1.99 for O and −1.47 for F. A line's dipole needn't follow from the mean Born charges, since their principal values run from 0.84 to 1.54 for Ag and from −4.14 to −0.85 for O.", "The lowest vibration at Γ, at 15 cm⁻¹, is too near zero to tell whether the crystal would distort.", "In this method a strain lowers the structure's energy, so it is mechanically unstable, and these values are for it undistorted."]}, "run_times": {"this_property": ["r²SCAN DFPT Γ-point phonons, permittivity and Born charges with their ground state (12 atoms, 144 k-points, further k-points of its own for the field's response): 2.4 min on 16 vCPUs (Intel Xeon)."]}}